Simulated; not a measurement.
{"formula": "Ta4Fe3Ru", "space_group": "P4/mmm", "property": "magnetic ground state among collinear orders", "method": {"name": "r²SCAN", "program": "dft", "known_error": "On metals of V to Ni other than oxides and halides in our tests, it told rightly whether a magnet has a net moment or is an antiferromagnet in 82 of 96, made strong magnets' net moments 14% too large on average, and gave moments to 13 of 22 that have no magnetic order. Its competing phases and elements may have used any of our builds. Put on one zero, their energies agreed within 0.13 meV per atom in nine of ten, but about one magnetic run in fifty ended in another state."}, "notes": ["The moments are spins alone, and a site's is that within a sphere whose radius is about 0.4 of its atom's shortest bond.", "A label such as Fe1 counts that element's sites, in the structure's order.", "The values with spin–orbit coupling rest on a further run, with no atom moved and the spins started along c. All the others leave it out.", "The polarisation is averaged over about 0.1 eV.", "Moments that are too large can reverse the polarisation's sign, as they do in iron.", "r²SCAN puts the magnetic metals Cr, Fe and Co too low in energy beside many of their compounds, so one that has been made can seem unstable, most of all where that element is among its competing phases.", "In our tests r²SCAN made most magnetic metals' net moments too large, a few by over half. A weak moment can be several times too large, and even a large one may not be real."], "caution": "Some of these results are doubtful; see the notes after them.", "structure": {"cell": {"a": 4.372, "c": 6.187}, "sites": [["Ta", "4i", 0, 0.5, 0.2452], ["Fe", "1a", 0, 0, 0], ["Fe", "1b", 0, 0, 0.5], ["Fe", "1c", 0.5, 0.5, 0], ["Ru", "1d", 0.5, 0.5, 0.5]], "relaxed_in": "r²SCAN", "starting_structure": "a calculated one from the Alexandria database"}, "values": {"magnetic_order": "ferromagnetic", "kind_of_order_is_decided_in_this_method": true, "net_moment_μB_per_formula_unit": 3.79, "magnetisation_T": 0.37, "site_moments_μB": {"Ta": -0.21, "Fe1": 1.74, "Fe2": 1.86, "Fe3": 1.79, "Ru": 0.1}, "spin_polarisation_at_fermi_level_percent": 50, "with_spin_orbit": {"sizes_of_spin_moments_μB": {"Ta": 0.21, "Fe": {"from": 1.74, "to": 1.85}}, "net_spin_moment_μB_per_formula_unit": 3.81}, "without_it_on_the_same_k_points": {"sizes_of_spin_moments_μB": {"Ta": 0.21, "Fe": {"from": 1.73, "to": 1.85}}, "net_spin_moment_μB_per_formula_unit": 3.73}, "list_of_orders": [{"order": "parallel spins", "energy_meV_per_magnetic_atom": 0}, {"order": "spins opposed in none of the Fe1–Fe3 pairs at 3.09 Å and all of the Fe1–Fe2 pairs at 3.09 Å", "energy_meV_per_magnetic_atom": 37}, {"order": "spins opposed in none of the Fe1–Fe3 pairs at 3.09 Å and half of the Fe1–Fe2 pairs at 3.09 Å", "energy_meV_per_magnetic_atom": 39}, {"order": "spins opposed in all of the Fe1–Fe3 pairs at 3.09 Å and none of the Fe1–Fe2 pairs at 3.09 Å", "energy_meV_per_magnetic_atom": 63}]}, "ground_state": {"method": "r²SCAN", "program": "dft", "energy_above_hull_meV_per_atom": 43}, "notes_on_the_results": {"notes": ["By their coarse meshes of k-points, the list's energies can be several meV off.", "This is the lowest state found from 18 collinear starts. The list's distances and energies, per Fe, are from rougher runs with fewer k-points, on the structure relaxed from parallel spins. With the two compared states relaxed and with the full k-points, the best other state (spins opposed in none of the Fe1–Fe3 pairs at 3.09 Å and half of Fe1–Fe2 at 3.09 Å) lies 32 meV per Fe higher. The list leaves out further states, from +39 up."]}}